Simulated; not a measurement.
{"formula": "Nd2H2SeS", "space_group": "P-3m1", "property": "band gap", "method": {"name": "HSE06, without phonons or spin–orbit coupling", "program": "our DFT code", "known_error": "In our tests on six semiconductors with 4f electrons in the core, HSE06's gap was narrower than the measured one, mostly an edge of absorption, by 0.35 eV on average and by up to 0.6."}, "notes": ["Real 4f levels can lie within the gap, and absorb light below it.", "The remaining notes are on the crystal's structure and ground state.", "Nd is calculated as trivalent, with its 4f electrons held in the core, so their moment and levels are left out. Its PAW file is pslibrary's, regenerated with an added f projector that was set by agreement with VASP."], "structure": {"cell": {"a": 3.973, "c": 7.801}, "sites": [["Nd", "2d", "1/3", "2/3", 0.2586], ["H", "2d", "1/3", "2/3", 0.7428], ["Se", "1a", 0, 0, 0], ["S", "1b", 0, 0, 0.5]], "relaxed_in": "r²SCAN", "starting_structure": "a calculated one from the Alexandria database"}, "values": {"band_gap_eV": 2.76, "gap_type": "direct", "valence_top_at": "Γ", "conduction_bottom_at": "Γ", "least_direct_gap_eV": 2.76}, "ground_state": {"method": "r²SCAN", "program": "our DFT code", "energy_above_hull_meV_per_atom": 1, "band_gap_eV": 2.45, "magnetic_order_without_4f_moments": "none"}, "run_times": {"this_property": ["Our DFT code, HSE06 single point with band energies (6 atoms, 108 k-points, bands at 1 k-point): 28 s on 16 vCPUs (Intel Xeon)."]}}